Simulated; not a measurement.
{"formula": "CuN3", "space_group": "I4_1/amd", "property": "relaxed structure and ground state", "method": {"name": "rev-vdW-DF2", "program": "VASP 6.6.1", "in_general": "The crystal is relaxed with density functional theory in VASP, a plane-wave PAW code, using rev-vdW-DF2, a nonlocal van der Waals functional, with spin. DFT starts from a learned potential's guess (PET-MAD or PET-OMat) where that lies near the starting structure, and from the starting structure too where the guess goes far. A few collinear magnetic orders are tried wherever a moment survives, and the relaxation keeps the starting symmetry unless such an order lowers it. All this is at 0 K, for perfectly ordered crystals, without zero-point energy, spin–orbit coupling or a Hubbard U. VASP gives the energies, forces and stresses, and our own optimiser moves the atoms and the cell, with the stress corrected for the finite cutoff."}, "values": {"volume_Å3_per_atom": 13.16, "density_g_per_cm3": 3.33, "formation_energy_eV_per_atom": 0.543, "band_gap_eV": 1.3, "least_direct_gap_eV": 1.3, "magnetic_order": "none"}, "structure": {"origin_choice": 2, "cell": {"a": 8.524, "c": 5.796}, "sites": [["Cu", "8c", 0, 0, 0], ["N", "8d", 0, 0, 0.5], ["N", "16h", 0, 0.054, 0.688]], "relaxed_in": "rev-vdW-DF2", "starting_structure": "a measured one from the Crystallography Open Database", "before_relaxation": {"space_group": "I4_1/a", "origin_choice": 2, "cell": {"a": 8.653, "c": 5.594}, "sites": [["Cu", "8c", 0, 0, 0], ["N", "8d", 0, 0, 0.5], ["N", "16f", 0.077, 0.077, 0.375]]}}, "measured": ["The calculation began from the structure of COD 2310148 (Wilsdorf, Acta Crystallographica, 1948, doi:10.1107/S0365110X48000314)."], "notes_on_the_results": {"notes": ["Relaxed CuN₃: space group I4_1/amd, 16 atoms in the primitive cell, 13.16 Å³ per atom, 3.33 g/cm³", "The crystal began in space group I4_1/a with 16 atoms in the primitive cell, and ended within 0.03 Å of this higher symmetry.", "Neighbours: Cu has 2 N at 1.87 Å (180° apart) [4 more N at 2.73 Å]. N1 has 2 N at 1.18 Å (180° apart). N2 has 1 N at 1.18 Å and 1 Cu at 1.87 Å (N–N–Cu 143°). The shortest Cu–Cu distance is 3.34 Å.", "The strongest bonds, judged by their lengths, form chains, and the shortest contact between those is Cu–N at 2.73 Å.", "DFT ends in this structure both from the starting structure and from a learned potential's guess.", "Formation energy: 0.543 eV per atom, from fcc Cu (space group Fm-3m) and N₂ molecules.", "Magnetism: no moments survive from a start with parallel spins.", "Band gap (rev-vdW-DF2): 1.30 eV, direct, at Γ."]}, "run_times": {"this_calculation": ["The learned potential PET-MAD, first guess at the structure, which DFT may not use (16 atoms): 13 s on 4 vCPUs (Intel Xeon).", "VASP, rev-vdW-DF2 single point, 2 runs (16 atoms, 32 k-points, spin-polarised, light settings): 43 to 47 s each on 32 vCPUs (AMD EPYC).", "The learned potential PET-OMat, finite-difference Hessian to precondition DFT's relaxation, 3 runs (16 atoms): 9 to 10 s each on 4 vCPUs (AMD EPYC), summing to 29 s.", "VASP, rev-vdW-DF2 relaxation, 3 runs (16 atoms): from 2.8 min (96 k-points, 5 steps) to 10 min (32 k-points, 6 steps) on 32 vCPUs, summing to 22 min.", "VASP, rev-vdW-DF2 single point with band energies (16 atoms, 45 k-points, bands at 45 k-points): 58 s on 32 vCPUs (Intel Xeon).", "Together these used 13 vCPU-hours."]}}